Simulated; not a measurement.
{"step": "AlCl* → Al* + Cl*", "face": "Al₃Ta(110)", "about": "Part of a network of reactions for the thermal atomic layer deposition of Al3Ta on itself. The slab was cut from the crystal at rev-vdW-DF2's lattice (a = 3.846, c = 8.550 Å), and is 8.1 Å thick, with its lowest 57% of atoms held and Al outermost. In rev-vdW-DF2 it had the lowest surface energy of 23 endings of 9 low-index faces that aren't polar, each in its smallest cell, at chemical potentials midway between those of the film's equilibria with its two neighbouring solids. In rev-vdW-DF2's tests of this slab with Cl, CO and an adatom, a finer k-mesh than the energies' moved an energy of adsorption by up to 0.01 eV (0.7%), a wider cell (where the site was the same) by 0.01 eV (0.6%), and more held layers by 0.04 eV (2.3%), where the percentages are of those energies' mean size.", "method": "Plane-wave PAW DFT in our DFT code. rev-vdW-DF2 made the structures and vibrations, from starts that learned potentials proposed, and r²SCAN+rVV10, optB88-vdW and RPBE are single points on those structures. optB88-vdW is close kin to rev-vdW-DF2, so their agreement shows little, and RPBE has no dispersion, so it binds large fragments too weakly. A star marks what is adsorbed. Each fragment is alone in its cell on a clean face, where a film that grows is crowded and rough. Energies are electronic, with no zero-point energy unless they say so. The slab is Al66Ta18, with its lowest 48 atoms held, in a cell of 1.40 nm² by 25 Å, with a dipole correction. Its k-mesh is 2×2 shifted for structures and 3×3 for energies, which are extrapolated from a Gaussian smearing of 0.2 eV. Each energy had a search for lower electronic states. rev-vdW-DF2's also tested for a magnet, and the other methods have spin only where it found one. Wavenumbers are with the slab held still, so by the reduced mass the stretch of a bond to one of its atoms is too low, by up to about half where that atom is much the lighter. Reactants and products are each at their lowest found, and apart, from runs that aren't among those timed here. Free molecules and solids were relaxed in rev-vdW-DF2 too, in cells and meshes of their own, and each method has one cutoff for them and the slab. Atoms count as bonded within 1.22 times the sum of their covalent radii plus 0.1 Å, and hollows of different stacking aren't told apart.", "search": "The learned potential PET-MAD began 18 scans and 40 guesses with the bonds half made, and refined the lowest, which it also tried at 24 other places. Another learned potential climbed from 32 copies of the lowest tops. DFT tried 3 of the lowest paths, and a lower one may exist. Moves between sites and conformers are taken to be faster than the step. One calculator jumped between all these structures, which is the likely cause of any warning on its trajectory's energy.", "known_errors": ["Against 15 barriers of small molecules on Ru, Rh, Ir and NiAl, derived from measurements (three are those of functionals that match molecular beams, one of them RPBE), the mean absolute error was 0.41 eV (46% of the mean size) in rev-vdW-DF2, 0.50 (55%) in r²SCAN+rVV10, 0.35 (39%) in optB88-vdW and 0.16 (18%) in RPBE. On average rev-vdW-DF2 put the 7 from the gas 0.56 eV (77%) too low, the 5 splittings on the surface 0.29 eV (31%) too low and the 3 recombinations 0.28 eV (22%) too high. In rev-vdW-DF2, 29 differences between them of over 0.2 eV (0.87 on average) were 58% off, and 86% had the right sign. So rev-vdW-DF2 missed our pass mark (0.2 eV and 25%, with differences under 50% off and 85% right in sign). RPBE met it. Trends between faces are barely tested. No measured case had a halogen, a precursor or a large ligand, or was on Mo or a silicide.", "In all 26 whole reactions that were checked against tabulated enthalpies (of metal halides, carbonyls and RuO₄), all four methods put the way from the gaseous precursor to the film too far uphill, by a mean 1.6 to 1.9 eV a molecule (47% to 57% of the mean size). Their spread doesn't show this error, and how it's shared among the steps is unknown.", "A random 162 steps were searched again on PET-MAD alone, about three times as hard and from another seed. In rev-vdW-DF2 its top was over 0.1 eV lower (about 14% of a typical barrier) in 24, and that much higher in 11. Only 10 of the lower ones were converged saddles that lead to the products, and those were at most 0.5 eV lower.", "As a test of the program alone, VASP made r²SCAN+rVV10 single points on the same structures for 1099 steps of smaller fragments without spin. Its barriers differed from our DFT code's by a mean 0.004 eV (0.6% of their mean size), and by at most 0.03."], "outcome": "The top is a saddle that was converged on DFT's forces, with a negative curvature along its mode. DFT relaxations from its two sides gave the structures before and after it. Those could stop at 0.05 eV/Å, so either may be a shelf and no true minimum. The saddle's mode hardly changes the reacting Al–Cl distance, so it's mainly another motion, such as a turn, a slide or an approach to the slab.", "top_above_the_reactants_eV": {"rev-vdW-DF2": 0.15, "r²SCAN+rVV10": 0.24, "optB88-vdW": 0.16, "RPBE": 0.11, "range": "0.13 eV, 79% of their mean size (0.09 eV without RPBE)"}, "top_above_the_free_molecule_eV": {"rev-vdW-DF2": -1.33, "r²SCAN+rVV10": -1.62, "optB88-vdW": -1.25, "RPBE": -1.05, "range": "0.57 eV, 43% of their mean size (0.37 eV without RPBE)", "signs": "agree"}, "reaction_energy_eV": {"rev-vdW-DF2": -0.28, "r²SCAN+rVV10": -0.22, "optB88-vdW": -0.26, "RPBE": -0.26, "range": "0.06 eV, 24% of their mean size (0.06 eV without RPBE)", "signs": "agree"}, "rates": {"about": "By transition-state theory, at kT/h over the highest in free energy of the top and the two sides, with no tunnelling, diffusion or count of equivalent paths. Where two fragments meet, a constant is per site, and is to be multiplied by both coverages. The adsorbate's atoms vibrate harmonically on a rigid slab, with imaginary modes and those under 50 cm⁻¹ raised to that, which understates the entropy of what is loosely bound.", "°C": [200, 300, 400], "forward": {"rev-vdW-DF2_zero_point_change_to_the_top_eV": -0.02, "rev-vdW-DF2_prefactor_over_the_top_at_300_°C_per_s": "3.5e+12", "log10_rate_constant_per_s": {"rev-vdW-DF2": [11.1, 11.4, 11.6], "r²SCAN+rVV10": [10.2, 10.6, 10.9], "optB88-vdW": [11.0, 11.3, 11.5], "RPBE": [11.5, 11.7, 11.9], "range": [1.3, 1.1, 1.0], "range_without_RPBE": [0.9, 0.8, 0.7]}}, "backward": {"rev-vdW-DF2_zero_point_change_to_the_top_eV": 0.0, "rev-vdW-DF2_prefactor_over_the_top_at_300_°C_per_s": "4.0e+12", "log10_rate_constant_per_s": {"rev-vdW-DF2": [8.1, 8.9, 9.4], "r²SCAN+rVV10": [7.7, 8.6, 9.2], "optB88-vdW": [8.1, 8.9, 9.5], "RPBE": [8.6, 9.3, 9.8], "range": [0.9, 0.7, 0.6], "range_without_RPBE": [0.4, 0.3, 0.3]}}, "from_the_gas": {"about": "Of an ideal gas that is trapped at every collision, and then either leaves or takes this step, on 15 sites a nm².", "collisions_per_site_and_s_at_10_Pa": [10000.0, 9300.0, 8600.0], "log10_chance_per_collision": {"rev-vdW-DF2": [0.0, 0.0, 0.0], "r²SCAN+rVV10": [0.0, 0.0, 0.0], "optB88-vdW": [0.0, 0.0, 0.0], "RPBE": [0.0, 0.0, 0.0], "range": [0.0, 0.0, 0.0], "range_without_RPBE": [0.0, 0.0, 0.0]}}}, "in_rev-vdW-DF2": {"apart": {"AlCl*": "Al to 4 Al and 1 Ta", "Al*": "Al to 5 Al", "Cl*": "Cl to 2 Al"}, "along_the_path": {"before": {"eV_against_the_top_on_the_structures_mesh": -0.12, "parting_Al1–Cl2_Å": 2.16, "bonded": "Al to 5 Al"}, "top": {"eV_against_the_top_on_the_structures_mesh": 0.0, "parting_Al1–Cl2_Å": 2.26, "bonded": "Al to 5 Al"}, "after": {"eV_against_the_top_on_the_structures_mesh": -0.43, "parting_Al1–Cl2_Å": 3.92, "bonded": "Al to 5 Al; Cl to 2 Al"}}, "at_the_top": {"bonds_to_the_slab_Å": {"Al1–Al(s)": [2.74, 2.8, 2.83, 2.88, 2.97]}, "own_bonds_Å": {"Al1–Cl2": 2.26}, "bader_charge_e": -0.33, "bader_charges_e": {"Al1": 0.51, "Cl2": -0.84}, "work_function_eV": {"clean": 4.01, "with_it": 4.42}, "largest_move_of_a_slab_atom_Å": 0.2, "wavenumbers_cm-1": "50i 54 81 128 197 363", "structure_Å": "Al1 0.00 0.00 1.48; Cl2 -1.37 -1.18 2.84; Al(s) 0.21 0.05 -1.25; Al(s) -1.18 -2.11 0.07; Al(s) 1.53 2.13 0.07; Al(s) 1.51 -2.01 0.10; Al(s) -1.15 2.17 0.08"}}, "notes": ["No barrier was sought between the gas and its adsorbed state."], "run_times": ["a search for a fragment's poses with the learned potential PET-MAD (86 atoms): 132 s on 16 vCPUs (Intel Xeon).", "a search for a step's saddles with the learned potential PET-MAD (86 atoms): 459 s on 16 vCPUs (AMD EPYC).", "rev-vdW-DF2 search for a saddle and its ends in our DFT code, with the learned potential PET-MAD choosing the steps, 2 runs (86 atoms): 559 to 1,173 s each on 16 vCPUs (Intel Xeon).", "rev-vdW-DF2 relaxation of a slab in our DFT code (84 atoms): 35 s on 16 vCPUs (AMD EPYC).", "rev-vdW-DF2 single point on a slab in our DFT code, with a search for lower electronic states, 3 runs (84 to 86 atoms): 18 to 454 s each on 16 vCPUs (AMD EPYC, Intel Xeon).", "r²SCAN+rVV10 single point on a slab in our DFT code, with a search for lower electronic states, 2 runs (84 to 86 atoms): 125 to 126 s each on 16 vCPUs (AMD EPYC).", "optB88-vdW single point on a slab in our DFT code, with a search for lower electronic states, 2 runs (84 to 86 atoms): 29 to 53 s each on 16 vCPUs (AMD EPYC).", "RPBE single point on a slab in our DFT code, with a search for lower electronic states, 2 runs (84 to 86 atoms): 28 to 111 s each on 16 vCPUs (AMD EPYC, Intel Xeon).", "searches for saddles and their ends with a learned potential, and not DFT (86 atoms): 6 s on one shared H100.", "rev-vdW-DF2 force constants of an adsorbate by finite differences in our DFT code (86 atoms): 591 s on 16 vCPUs (Intel Xeon)."]}